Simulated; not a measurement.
{"material": "amorphous SrTiO₃ on GaN", "family": "amorphous insulators on GaN and silicon carbide", "design": {"channel": "GaN", "host": "Ti", "guest": "Sr", "share": 0.5, "nitrogen": 0}, "what": "one periodic stack of amorphous SrTiO₃ and GaN(0001), with two interfaces", "formula": "Ga120Sr22Ti22H18N120O75", "method": "Quenched from the melt with the learned potential PET-MAD, and partly relaxed in r²SCAN with the channel's inner planes held. The barriers use this stack's line-up, HSE06 edges for the channel, and dielectric-dependent PBE0 edges for the vibrating glass. The channel is two mirrored halves, whose backs are capped with hydrogen and face each other across a gap.", "check_against_measurements": {"summary": "Barriers for holes were compared with 18 photoemission values from three groups, mostly of simple oxides on GaN. A change of insulator within one group's values was 0.63 eV off, against 1.03 eV for predicting no change, but among the metal oxides alone it was hardly better than predicting no change. Barriers for electrons failed the same check (1.6 eV off, no better than no change), and oxynitrides, the interface's own dipole and the other properties are unchecked.", "properties": {"barrier for holes": {"bar": "missed, with an error in a change of 0.63 eV, where 0.5 was allowed and predicting no change gives 1.03", "least_change_taken_as_resolved": "0.65 eV"}}, "failed": {"barrier for electrons": "an error in a change of 1.63 eV, against a bar of 0.50 and 1.60 for predicting no change"}}, "known_limit": "Against 12 measured cases on GaN and SiC, ten of this method's conduction edges were within about 0.8 eV, as often high as low. MgO's was about 3 eV too low, and that of an oxide of Al and Ti 1.5 eV too high. So a change in the barrier for electrons between insulators was no better than predicting none.", "caveats": ["By our own rule, a cell is partly crystallised if its cations' strongest Bragg peak is over half a perfect crystal's. Glassy ones have 0.15 to 0.4 of it, and some lie between.", "The hybrid's gaps of these glasses can miss those of real films by about 2 eV either way. Silica's is 9.9 eV against a measured 8.9 (Afanas'ev and Stesmans, 2000), and MgO's barriers on GaN are 2.3 eV for holes and 0.1 for electrons, against a measured 1.2 and 2.8 (Supardan and colleagues, 2019)."], "against_photoemission": "This very pair wasn't compared. In the check's TiO₂ on GaN, the insulator's conduction edge over the channel's valence edge is 0.53 eV above one group's measured value, and the barrier for holes is 0.34 eV above one group's measured value. This design may miss by another amount.", "quench_ps": 13.8, "partly_crystallised": false, "strongest_bragg_peak_of_the_cations": 0.249, "barriers_ev": {"electrons": 1.597, "holes": 0.994}, "r2scan_gap_at_one_k_point_ev": 1.88, "largest_force_left_ev_angstrom": 0.272, "structure_from_learned_potential": {"lattice_angstrom": [[9.567, 5.524, 0.0], [-9.567, 5.524, 0.0], [0.0, 0.0, 48.496]], "sites_fractional": [["Ga", 0.9967, 0.4974, 0.5827], ["Ga", 0.162, 0.8314, 0.5784], ["Ga", 0.0027, 0.0003, 0.5764], ["Ga", 0.1642, 0.3337, 0.579], ["Ga", 0.3283, 0.6686, 0.579], ["Ga", 0.331, 0.1675, 0.5776], ["Ga", 0.4932, 0.4968, 0.5774], ["Ga", 0.6636, 0.8328, 0.5767], ["Ga", 0.4981, 0.0027, 0.5772], ["Ga", 0.6643, 0.3328, 0.5791], ["Ga", 0.8259, 0.6624, 0.5764], ["Ga", 0.832, 0.1679, 0.576], ["N", 0.16, 0.6642, 0.5659], ["N", 0.3283, 0.9991, 0.5648], ["N", 0.1658, 0.1684, 0.5646], ["N", 0.3297, 0.5029, 0.5656], ["N", 0.4982, 0.8346, 0.5654], ["N", 0.4985, 0.3336, 0.565], ["N", 0.6595, 0.6648, 0.5644], ["N", 0.8327, 0.9978, 0.5648], ["N", 0.6646, 0.1674, 0.5647], ["N", 0.831, 0.4973, 0.5659], ["N", 0.9958, 0.8299, 0.5652], ["N", 0.9996, 0.335, 0.5657], ["Ga", 0.165, 0.6655, 0.5256], ["Ga", 0.3323, 0.9997, 0.5248], ["Ga", 0.1671, 0.1677, 0.5246], ["Ga", 0.3327, 0.5006, 0.5252], ["Ga", 0.4993, 0.8331, 0.5249], ["Ga", 0.5004, 0.3334, 0.5248], ["Ga", 0.6655, 0.6661, 0.5244], ["Ga", 0.8333, 0.9997, 0.5244], ["Ga", 0.6662, 0.1671, 0.5246], ["Ga", 0.8338, 0.4988, 0.5255], ["Ga", 0.0, 0.8327, 0.5246], ["Ga", 0.001, 0.335, 0.5254], ["N", 0.0, 0.5, 0.5118], ["N", 0.1667, 0.8333, 0.5118], ["N", 0.0, 0.0, 0.5118], ["N", 0.1667, 0.3333, 0.5118], ["N", 0.3333, 0.6667, 0.5118], ["N", 0.3333, 0.1667, 0.5118], ["N", 0.5, 0.5, 0.5118], ["N", 0.6667, 0.8333, 0.5118], ["N", 0.5, 0.0, 0.5118], ["N", 0.6667, 0.3333, 0.5118], ["N", 0.8333, 0.6667, 0.5118], ["N", 0.8333, 0.1667, 0.5118], ["Ga", 0.0, 0.5, 0.4714], ["Ga", 0.1667, 0.8333, 0.4714], ["Ga", 0.0, 0.0, 0.4714], ["Ga", 0.1667, 0.3333, 0.4714], ["Ga", 0.3333, 0.6667, 0.4714], ["Ga", 0.3333, 0.1667, 0.4714], ["Ga", 0.5, 0.5, 0.4714], ["Ga", 0.6667, 0.8333, 0.4714], ["Ga", 0.5, 0.0, 0.4714], ["Ga", 0.6667, 0.3333, 0.4714], ["Ga", 0.8333, 0.6667, 0.4714], ["Ga", 0.8333, 0.1667, 0.4714], ["N", 0.1667, 0.6667, 0.4582], ["N", 0.3333, 1.0, 0.4582], ["N", 0.1667, 0.1667, 0.4582], ["N", 0.3333, 0.5, 0.4582], ["N", 0.5, 0.8333, 0.4582], ["N", 0.5, 0.3333, 0.4582], ["N", 0.6667, 0.6667, 0.4582], ["N", 0.8333, 1.0, 0.4582], ["N", 0.6667, 0.1667, 0.4582], ["N", 0.8333, 0.5, 0.4582], ["N", 0.0, 0.8333, 0.4582], ["N", 1.0, 0.3333, 0.4582], ["Ga", 0.1667, 0.6667, 0.4179], ["Ga", 0.3333, 1.0, 0.4179], ["Ga", 0.1667, 0.1667, 0.4179], ["Ga", 0.3333, 0.5, 0.4179], ["Ga", 0.5, 0.8333, 0.4179], ["Ga", 0.5, 0.3333, 0.4179], ["Ga", 0.6667, 0.6667, 0.4179], ["Ga", 0.8333, 1.0, 0.4179], ["Ga", 0.6667, 0.1667, 0.4179], ["Ga", 0.8333, 0.5, 0.4179], ["Ga", 0.0, 0.8333, 0.4179], ["Ga", 1.0, 0.3333, 0.4179], ["N", 0.0, 0.5, 0.4047], ["N", 0.1667, 0.8333, 0.4047], ["N", 0.0, 0.0, 0.4047], ["N", 0.1667, 0.3333, 0.4047], ["N", 0.3333, 0.6667, 0.4047], ["N", 0.3333, 0.1667, 0.4047], ["N", 0.5, 0.5, 0.4047], ["N", 0.6667, 0.8333, 0.4047], ["N", 0.5, 0.0, 0.4047], ["N", 0.6667, 0.3333, 0.4047], ["N", 0.8333, 0.6667, 0.4047], ["N", 0.8333, 0.1667, 0.4047], ["Ga", 0.0, 0.5, 0.3643], ["Ga", 0.1667, 0.8333, 0.3643], ["Ga", 0.0, 0.0, 0.3643], ["Ga", 0.1667, 0.3333, 0.3643], ["Ga", 0.3333, 0.6667, 0.3643], ["Ga", 0.3333, 0.1667, 0.3643], ["Ga", 0.5, 0.5, 0.3643], ["Ga", 0.6667, 0.8333, 0.3643], ["Ga", 0.5, 0.0, 0.3643], ["Ga", 0.6667, 0.3333, 0.3643], ["Ga", 0.8333, 0.6667, 0.3643], ["Ga", 0.8333, 0.1667, 0.3643], ["N", 0.1667, 0.6667, 0.3511], ["N", 0.3333, 1.0, 0.3511], ["N", 0.1667, 0.1667, 0.3511], ["N", 0.3333, 0.5, 0.3511], ["N", 0.5, 0.8333, 0.3511], ["N", 0.5, 0.3333, 0.3511], ["N", 0.6667, 0.6667, 0.3511], ["N", 0.8333, 1.0, 0.3511], ["N", 0.6667, 0.1667, 0.3511], ["N", 0.8333, 0.5, 0.3511], ["N", 0.0, 0.8333, 0.3511], ["N", 1.0, 0.3333, 0.3511], ["H", 0.3333, 1.0, 0.3301], ["H", 0.1667, 0.1667, 0.3301], ["H", 0.3333, 0.5, 0.3301], ["H", 0.5, 0.8333, 0.3301], ["H", 0.6667, 0.6667, 0.3301], ["H", 0.6667, 0.1667, 0.3301], ["H", 0.8333, 0.5, 0.3301], ["H", 0.0, 0.8333, 0.3301], ["H", 1.0, 0.3333, 0.3301], ["Ga", 0.0023, 0.5057, 0.9978], ["Ga", 0.1648, 0.8368, 0.0009], ["Ga", 0.9999, 0.0033, 0.9998], ["Ga", 0.1687, 0.3336, 0.9982], ["Ga", 0.3343, 0.6741, 0.9984], ["Ga", 0.3303, 0.1665, 0.9984], ["Ga", 0.4976, 0.5008, 0.0081], ["Ga", 0.6607, 0.823, 0.9989], ["Ga", 0.4986, 0.0075, 0.001], ["Ga", 0.6648, 0.341, 0.9971], ["Ga", 0.8363, 0.6675, 0.0015], ["Ga", 0.8327, 0.162, 0.9975], ["N", 0.1671, 0.6697, 0.013], ["N", 0.3298, 0.0026, 0.0138], ["N", 0.1657, 0.1676, 0.0132], ["N", 0.3317, 0.5061, 0.0127], ["N", 0.5, 0.8378, 0.0126], ["N", 0.4959, 0.3316, 0.0134], ["N", 0.6686, 0.6637, 0.015], ["N", 0.8281, 0.9947, 0.012], ["N", 0.6716, 0.1747, 0.0116], ["N", 0.8353, 0.5009, 0.0128], ["N", 0.9992, 0.8371, 0.0139], ["N", 0.9999, 0.334, 0.0105], ["Ga", 0.1664, 0.6668, 0.0532], ["Ga", 0.3327, 0.0003, 0.0537], ["Ga", 0.1669, 0.1666, 0.0532], ["Ga", 0.3306, 0.5008, 0.054], ["Ga", 0.4998, 0.8338, 0.053], ["Ga", 0.4998, 0.3306, 0.0541], ["Ga", 0.6689, 0.6684, 0.055], ["Ga", 0.8327, 0.9996, 0.0528], ["Ga", 0.6684, 0.1684, 0.0525], ["Ga", 0.8338, 0.4995, 0.053], ["Ga", 0.0005, 0.8345, 0.0539], ["Ga", 0.9996, 0.3334, 0.0521], ["N", 0.0, 0.5, 0.0668], ["N", 0.1667, 0.8333, 0.0668], ["N", 0.0, 0.0, 0.0668], ["N", 0.1667, 0.3333, 0.0668], ["N", 0.3333, 0.6667, 0.0668], ["N", 0.3333, 0.1667, 0.0668], ["N", 0.5, 0.5, 0.0668], ["N", 0.6667, 0.8333, 0.0668], ["N", 0.5, 0.0, 0.0668], ["N", 0.6667, 0.3333, 0.0668], ["N", 0.8333, 0.6667, 0.0668], ["N", 0.8333, 0.1667, 0.0668], ["Ga", 0.0, 0.5, 0.1071], ["Ga", 0.1667, 0.8333, 0.1071], ["Ga", 0.0, 0.0, 0.1071], ["Ga", 0.1667, 0.3333, 0.1071], ["Ga", 0.3333, 0.6667, 0.1071], ["Ga", 0.3333, 0.1667, 0.1071], ["Ga", 0.5, 0.5, 0.1071], ["Ga", 0.6667, 0.8333, 0.1071], ["Ga", 0.5, 0.0, 0.1071], ["Ga", 0.6667, 0.3333, 0.1071], ["Ga", 0.8333, 0.6667, 0.1071], ["Ga", 0.8333, 0.1667, 0.1071], ["N", 0.1667, 0.6667, 0.1203], ["N", 0.3333, 1.0, 0.1203], ["N", 0.1667, 0.1667, 0.1203], ["N", 0.3333, 0.5, 0.1203], ["N", 0.5, 0.8333, 0.1203], ["N", 0.5, 0.3333, 0.1203], ["N", 0.6667, 0.6667, 0.1203], ["N", 0.8333, 1.0, 0.1203], ["N", 0.6667, 0.1667, 0.1203], ["N", 0.8333, 0.5, 0.1203], ["N", 0.0, 0.8333, 0.1203], ["N", 1.0, 0.3333, 0.1203], ["Ga", 0.1667, 0.6667, 0.1607], ["Ga", 0.3333, 1.0, 0.1607], ["Ga", 0.1667, 0.1667, 0.1607], ["Ga", 0.3333, 0.5, 0.1607], ["Ga", 0.5, 0.8333, 0.1607], ["Ga", 0.5, 0.3333, 0.1607], ["Ga", 0.6667, 0.6667, 0.1607], ["Ga", 0.8333, 1.0, 0.1607], ["Ga", 0.6667, 0.1667, 0.1607], ["Ga", 0.8333, 0.5, 0.1607], ["Ga", 0.0, 0.8333, 0.1607], ["Ga", 1.0, 0.3333, 0.1607], ["N", 0.0, 0.5, 0.1739], ["N", 0.1667, 0.8333, 0.1739], ["N", 0.0, 0.0, 0.1739], ["N", 0.1667, 0.3333, 0.1739], ["N", 0.3333, 0.6667, 0.1739], ["N", 0.3333, 0.1667, 0.1739], ["N", 0.5, 0.5, 0.1739], ["N", 0.6667, 0.8333, 0.1739], ["N", 0.5, 0.0, 0.1739], ["N", 0.6667, 0.3333, 0.1739], ["N", 0.8333, 0.6667, 0.1739], ["N", 0.8333, 0.1667, 0.1739], ["Ga", 0.0, 0.5, 0.2142], ["Ga", 0.1667, 0.8333, 0.2142], ["Ga", 0.0, 0.0, 0.2142], ["Ga", 0.1667, 0.3333, 0.2142], ["Ga", 0.3333, 0.6667, 0.2142], ["Ga", 0.3333, 0.1667, 0.2142], ["Ga", 0.5, 0.5, 0.2142], ["Ga", 0.6667, 0.8333, 0.2142], ["Ga", 0.5, 0.0, 0.2142], ["Ga", 0.6667, 0.3333, 0.2142], ["Ga", 0.8333, 0.6667, 0.2142], ["Ga", 0.8333, 0.1667, 0.2142], ["N", 0.1667, 0.6667, 0.2274], ["N", 0.3333, 1.0, 0.2274], ["N", 0.1667, 0.1667, 0.2274], ["N", 0.3333, 0.5, 0.2274], ["N", 0.5, 0.8333, 0.2274], ["N", 0.5, 0.3333, 0.2274], ["N", 0.6667, 0.6667, 0.2274], ["N", 0.8333, 1.0, 0.2274], ["N", 0.6667, 0.1667, 0.2274], ["N", 0.8333, 0.5, 0.2274], ["N", 0.0, 0.8333, 0.2274], ["N", 1.0, 0.3333, 0.2274], ["H", 0.3333, 1.0, 0.2485], ["H", 0.1667, 0.1667, 0.2485], ["H", 0.3333, 0.5, 0.2485], ["H", 0.5, 0.8333, 0.2485], ["H", 0.6667, 0.6667, 0.2485], ["H", 0.6667, 0.1667, 0.2485], ["H", 0.8333, 0.5, 0.2485], ["H", 0.0, 0.8333, 0.2485], ["H", 1.0, 0.3333, 0.2485], ["O", 0.0069, 0.0025, 0.6154], ["Ti", 0.6418, 0.1207, 0.7808], ["O", 0.9615, 0.0555, 0.8093], ["Sr", 0.0022, 0.0955, 0.759], ["O", 0.8035, 0.4615, 0.8963], ["O", 0.6943, 0.0973, 0.8143], ["Ti", 0.0392, 0.164, 0.6897], ["Sr", 0.2314, 0.9516, 0.8728], ["O", 0.8844, 0.0671, 0.6616], ["Sr", 0.1739, 0.6993, 0.8227], ["Ti", 0.45, 0.0012, 0.6873], ["O", 0.8469, 0.6977, 0.9633], ["Sr", 0.6176, 0.5634, 0.9409], ["Sr", 0.9471, 0.4561, 0.7323], ["O", 0.3131, 0.6916, 0.9601], ["O", 0.2137, 0.2513, 0.7164], ["O", 0.3537, 0.8235, 0.8547], ["Sr", 0.7299, 0.8813, 0.8064], ["Ti", 0.5526, 0.2699, 0.8232], ["Ti", 0.7207, 0.7979, 0.8881], ["O", 0.3442, 0.4681, 0.6648], ["O", 0.5631, 0.8073, 0.8928], ["O", 0.3916, 0.4744, 0.7615], ["Sr", 0.9315, 0.3663, 0.8047], ["O", 0.2206, 0.1577, 0.786], ["Sr", 0.3227, 0.6324, 0.8811], ["O", 0.017, 0.7709, 0.9125], ["O", 0.9504, 0.5175, 0.6829], ["O", 0.4577, 0.3008, 0.6621], ["Ti", 0.9765, 0.8382, 0.9444], ["O", 0.8301, 0.5995, 0.7424], ["Ti", 0.1516, 0.0051, 0.6439], ["O", 0.2092, 0.3298, 0.9623], ["Sr", 0.2886, 0.9981, 0.7648], ["O", 0.1872, 0.1381, 0.8468], ["O", 0.3208, 0.0165, 0.6553], ["O", 0.4898, 0.4995, 0.6165], ["O", 0.7875, 0.6506, 0.6139], ["O", 0.1393, 0.8925, 0.8095], ["O", 0.9355, 0.0316, 0.7127], ["O", 0.1919, 0.342, 0.6163], ["O", 0.8265, 0.1427, 0.6136], ["O", 0.1417, 0.4396, 0.8375], ["O", 0.0202, 0.5394, 0.9599], ["Ti", 0.2593, 0.2507, 0.9347], ["Ti", 0.9734, 0.6096, 0.8928], ["Sr", 0.7667, 0.6037, 0.8409], ["O", 0.5151, 0.4129, 0.822], ["Ti", 0.3939, 0.056, 0.9339], ["O", 0.8497, 0.8834, 0.9194], ["Ti", 0.6107, 0.9159, 0.7407], ["O", 0.5521, 0.1375, 0.9127], ["Sr", 0.5508, 0.8888, 0.9385], ["O", 0.4998, 0.3829, 0.7164], ["O", 0.7794, 0.8506, 0.8535], ["O", 0.8196, 0.1, 0.9015], ["O", 0.0847, 0.188, 0.9142], ["O", 0.6399, 0.7736, 0.7356], ["O", 0.508, 0.1825, 0.7881], ["O", 0.4762, 0.0087, 0.6151], ["Sr", 0.5254, 0.3258, 0.8895], ["Ti", 0.8486, 0.007, 0.6285], ["O", 0.0058, 0.6704, 0.8581], ["O", 0.2983, 0.1214, 0.9106], ["Ti", 0.9331, 0.7072, 0.7716], ["O", 0.1849, 0.1723, 0.6626], ["O", 0.0095, 0.0058, 0.9607], ["O", 0.7895, 0.6904, 0.7936], ["O", 0.3353, 0.1656, 0.9604], ["Sr", 0.7894, 0.3092, 0.9343], ["O", 0.5635, 0.9651, 0.7075], ["Ti", 0.9131, 0.0775, 0.9297], ["O", 0.3162, 0.8726, 0.9203], ["Ti", 0.6479, 0.6564, 0.6317], ["O", 0.0127, 0.3066, 0.6908], ["O", 0.2598, 0.5481, 0.7182], ["O", 0.6098, 0.7497, 0.9646], ["Ti", 0.3321, 0.8584, 0.633], ["O", 0.5825, 0.1381, 0.6656], ["O", 0.9841, 0.4883, 0.6197], ["Sr", 0.8395, 0.2934, 0.6549], ["O", 0.8353, 0.135, 0.9587], ["O", 0.6822, 0.8328, 0.6167], ["O", 0.6385, 0.3037, 0.6168], ["O", 0.1194, 0.5904, 0.9079], ["O", 0.0322, 0.8843, 0.6662], ["Ti", 0.1709, 0.6945, 0.9425], ["O", 0.4873, 0.0299, 0.9642], ["Sr", 0.5812, 0.018, 0.8669], ["Ti", 0.3219, 0.3475, 0.6396], ["O", 0.4753, 0.1583, 0.8528], ["O", 0.7376, 0.3762, 0.8269], ["O", 0.6606, 0.3834, 0.9612], ["O", 0.3727, 0.085, 0.7101], ["O", 0.7537, 0.0357, 0.7618], ["Sr", 0.177, 0.5461, 0.6709], ["O", 0.3253, 0.7104, 0.6159], ["O", 0.1376, 0.8324, 0.962], ["O", 0.6638, 0.6159, 0.8881], ["O", 0.0891, 0.3541, 0.7629], ["O", 0.3921, 0.4016, 0.9179], ["Sr", 0.026, 0.2014, 0.8654], ["O", 0.3555, 0.8195, 0.6691], ["O", 0.6908, 0.6698, 0.6664], ["O", 0.763, 0.2848, 0.7651], ["O", 0.163, 0.8457, 0.6176], ["O", 0.4897, 0.9385, 0.7645], ["O", 0.0193, 0.6061, 0.781], ["Sr", 0.8729, 0.7919, 0.7106], ["Ti", 0.1208, 0.0465, 0.8148], ["Sr", 0.2895, 0.3821, 0.8087], ["O", 0.0294, 0.8737, 0.7525], ["Sr", 0.4992, 0.6003, 0.7031], ["O", 0.3326, 0.1791, 0.6158], ["Ti", 0.3695, 0.2457, 0.6989], ["Sr", 0.9451, 0.649, 0.647], ["Ti", 0.4905, 0.1887, 0.6381], ["Ti", 0.2391, 0.412, 0.7408], ["Sr", 0.6048, 0.4491, 0.7662]]}, "structure_after_r2scan": {"lattice_angstrom": [[9.567, 5.524, 0.0], [-9.567, 5.524, 0.0], [0.0, 0.0, 48.496]], "sites_fractional": [["Ga", 0.9983, 0.4958, 0.5827], ["Ga", 0.1657, 0.8314, 0.5788], ["Ga", 0.0053, 0.9999, 0.577], ["Ga", 0.1673, 0.3334, 0.5797], ["Ga", 0.3305, 0.6679, 0.5793], ["Ga", 0.3343, 0.1672, 0.5783], ["Ga", 0.496, 0.496, 0.5778], ["Ga", 0.6667, 0.8323, 0.5777], ["Ga", 0.5011, 0.0022, 0.5775], ["Ga", 0.667, 0.3328, 0.5794], ["Ga", 0.8297, 0.6623, 0.5764], ["Ga", 0.8349, 0.167, 0.5772], ["N", 0.1626, 0.664, 0.5661], ["N", 0.3317, 0.9989, 0.5652], ["N", 0.1686, 0.1678, 0.5651], ["N", 0.3325, 0.5025, 0.5659], ["N", 0.5014, 0.8342, 0.5658], ["N", 0.5008, 0.3329, 0.5652], ["N", 0.6625, 0.6648, 0.5648], ["N", 0.835, 0.9973, 0.5652], ["N", 0.668, 0.1671, 0.5652], ["N", 0.833, 0.4967, 0.5658], ["N", 0.9994, 0.8304, 0.5654], ["N", 0.0021, 0.3334, 0.5659], ["Ga", 0.1652, 0.6656, 0.5258], ["Ga", 0.3327, 0.9998, 0.525], ["Ga", 0.1675, 0.1677, 0.525], ["Ga", 0.3329, 0.5005, 0.5254], ["Ga", 0.4998, 0.8331, 0.5252], ["Ga", 0.5005, 0.3333, 0.525], ["Ga", 0.6657, 0.6663, 0.5246], ["Ga", 0.8335, 0.9997, 0.5248], ["Ga", 0.6668, 0.1672, 0.5249], ["Ga", 0.8339, 0.4986, 0.5255], ["Ga", 0.0005, 0.8329, 0.5248], ["Ga", 0.0012, 0.3346, 0.5256], ["N", 0.0, 0.5, 0.5118], ["N", 0.1667, 0.8333, 0.5118], ["N", 0.0, 0.0, 0.5118], ["N", 0.1667, 0.3333, 0.5118], ["N", 0.3333, 0.6667, 0.5118], ["N", 0.3333, 0.1667, 0.5118], ["N", 0.5, 0.5, 0.5118], ["N", 0.6667, 0.8333, 0.5118], ["N", 0.5, 0.0, 0.5118], ["N", 0.6667, 0.3333, 0.5118], ["N", 0.8333, 0.6667, 0.5118], ["N", 0.8333, 0.1667, 0.5118], ["Ga", 0.0, 0.5, 0.4714], ["Ga", 0.1667, 0.8333, 0.4714], ["Ga", 0.0, 0.0, 0.4714], ["Ga", 0.1667, 0.3333, 0.4714], ["Ga", 0.3333, 0.6667, 0.4714], ["Ga", 0.3333, 0.1667, 0.4714], ["Ga", 0.5, 0.5, 0.4714], ["Ga", 0.6667, 0.8333, 0.4714], ["Ga", 0.5, 0.0, 0.4714], ["Ga", 0.6667, 0.3333, 0.4714], ["Ga", 0.8333, 0.6667, 0.4714], ["Ga", 0.8333, 0.1667, 0.4714], ["N", 0.1667, 0.6667, 0.4582], ["N", 0.3333, 1.0, 0.4582], ["N", 0.1667, 0.1667, 0.4582], ["N", 0.3333, 0.5, 0.4582], ["N", 0.5, 0.8333, 0.4582], ["N", 0.5, 0.3333, 0.4582], ["N", 0.6667, 0.6667, 0.4582], ["N", 0.8333, 1.0, 0.4582], ["N", 0.6667, 0.1667, 0.4582], ["N", 0.8333, 0.5, 0.4582], ["N", 0.0, 0.8333, 0.4582], ["N", 1.0, 0.3333, 0.4582], ["Ga", 0.1667, 0.6667, 0.4179], ["Ga", 0.3333, 1.0, 0.4179], ["Ga", 0.1667, 0.1667, 0.4179], ["Ga", 0.3333, 0.5, 0.4179], ["Ga", 0.5, 0.8333, 0.4179], ["Ga", 0.5, 0.3333, 0.4179], ["Ga", 0.6667, 0.6667, 0.4179], ["Ga", 0.8333, 1.0, 0.4179], ["Ga", 0.6667, 0.1667, 0.4179], ["Ga", 0.8333, 0.5, 0.4179], ["Ga", 0.0, 0.8333, 0.4179], ["Ga", 1.0, 0.3333, 0.4179], ["N", 0.0, 0.5, 0.4047], ["N", 0.1667, 0.8333, 0.4047], ["N", 0.0, 0.0, 0.4047], ["N", 0.1667, 0.3333, 0.4047], ["N", 0.3333, 0.6667, 0.4047], ["N", 0.3333, 0.1667, 0.4047], ["N", 0.5, 0.5, 0.4047], ["N", 0.6667, 0.8333, 0.4047], ["N", 0.5, 0.0, 0.4047], ["N", 0.6667, 0.3333, 0.4047], ["N", 0.8333, 0.6667, 0.4047], ["N", 0.8333, 0.1667, 0.4047], ["Ga", 0.0, 0.5, 0.3643], ["Ga", 0.1667, 0.8333, 0.3643], ["Ga", 0.0, 0.0, 0.3643], ["Ga", 0.1667, 0.3333, 0.3643], ["Ga", 0.3333, 0.6667, 0.3643], ["Ga", 0.3333, 0.1667, 0.3643], ["Ga", 0.5, 0.5, 0.3643], ["Ga", 0.6667, 0.8333, 0.3643], ["Ga", 0.5, 0.0, 0.3643], ["Ga", 0.6667, 0.3333, 0.3643], ["Ga", 0.8333, 0.6667, 0.3643], ["Ga", 0.8333, 0.1667, 0.3643], ["N", 0.1667, 0.6667, 0.3511], ["N", 0.3333, 1.0, 0.3511], ["N", 0.1667, 0.1667, 0.3511], ["N", 0.3333, 0.5, 0.3511], ["N", 0.5, 0.8333, 0.3511], ["N", 0.5, 0.3333, 0.3511], ["N", 0.6667, 0.6667, 0.3511], ["N", 0.8333, 1.0, 0.3511], ["N", 0.6667, 0.1667, 0.3511], ["N", 0.8333, 0.5, 0.3511], ["N", 0.0, 0.8333, 0.3511], ["N", 1.0, 0.3333, 0.3511], ["H", 0.3333, 1.0, 0.3301], ["H", 0.1667, 0.1667, 0.3301], ["H", 0.3333, 0.5, 0.3301], ["H", 0.5, 0.8333, 0.3301], ["H", 0.6667, 0.6667, 0.3301], ["H", 0.6667, 0.1667, 0.3301], ["H", 0.8333, 0.5, 0.3301], ["H", 0.0, 0.8333, 0.3301], ["H", 1.0, 0.3333, 0.3301], ["Ga", 0.0012, 0.5035, 0.9991], ["Ga", 0.1677, 0.8376, 0.0012], ["Ga", 0.0015, 0.0019, 0.0], ["Ga", 0.1716, 0.3335, 0.9984], ["Ga", 0.3291, 0.6677, 0.9999], ["Ga", 0.335, 0.1718, 0.9985], ["Ga", 0.5064, 0.5215, 0.0], ["Ga", 0.6587, 0.812, 0.0013], ["Ga", 0.5021, 0.0092, 0.9997], ["Ga", 0.6661, 0.3422, 0.9979], ["Ga", 0.8387, 0.6678, 0.0023], ["Ga", 0.8339, 0.1609, 0.9984], ["N", 0.1661, 0.67, 0.0139], ["N", 0.3348, 0.0052, 0.0132], ["N", 0.1669, 0.1666, 0.0132], ["N", 0.3323, 0.5039, 0.0129], ["N", 0.501, 0.8364, 0.0118], ["N", 0.498, 0.3429, 0.0117], ["N", 0.676, 0.6643, 0.017], ["N", 0.8275, 0.9907, 0.012], ["N", 0.6723, 0.174, 0.0119], ["N", 0.8363, 0.5008, 0.0135], ["N", 0.0027, 0.8377, 0.0141], ["N", 0.0018, 0.3328, 0.011], ["Ga", 0.1663, 0.6669, 0.0536], ["Ga", 0.3335, 0.0011, 0.0533], ["Ga", 0.1673, 0.1668, 0.0531], ["Ga", 0.3331, 0.5001, 0.0532], ["Ga", 0.4998, 0.8342, 0.0529], ["Ga", 0.4998, 0.335, 0.0524], ["Ga", 0.6677, 0.666, 0.0555], ["Ga", 0.8326, 0.9986, 0.0529], ["Ga", 0.668, 0.1685, 0.0525], ["Ga", 0.8335, 0.4995, 0.0534], ["Ga", 0.0003, 0.8341, 0.0539], ["Ga", 0.0005, 0.3335, 0.0523], ["N", 0.0, 0.5, 0.0668], ["N", 0.1667, 0.8333, 0.0668], ["N", 0.0, 0.0, 0.0668], ["N", 0.1667, 0.3333, 0.0668], ["N", 0.3333, 0.6667, 0.0668], ["N", 0.3333, 0.1667, 0.0668], ["N", 0.5, 0.5, 0.0668], ["N", 0.6667, 0.8333, 0.0668], ["N", 0.5, 0.0, 0.0668], ["N", 0.6667, 0.3333, 0.0668], ["N", 0.8333, 0.6667, 0.0668], ["N", 0.8333, 0.1667, 0.0668], ["Ga", 0.0, 0.5, 0.1071], ["Ga", 0.1667, 0.8333, 0.1071], ["Ga", 0.0, 0.0, 0.1071], ["Ga", 0.1667, 0.3333, 0.1071], ["Ga", 0.3333, 0.6667, 0.1071], ["Ga", 0.3333, 0.1667, 0.1071], ["Ga", 0.5, 0.5, 0.1071], ["Ga", 0.6667, 0.8333, 0.1071], ["Ga", 0.5, 0.0, 0.1071], ["Ga", 0.6667, 0.3333, 0.1071], ["Ga", 0.8333, 0.6667, 0.1071], ["Ga", 0.8333, 0.1667, 0.1071], ["N", 0.1667, 0.6667, 0.1203], ["N", 0.3333, 1.0, 0.1203], ["N", 0.1667, 0.1667, 0.1203], ["N", 0.3333, 0.5, 0.1203], ["N", 0.5, 0.8333, 0.1203], ["N", 0.5, 0.3333, 0.1203], ["N", 0.6667, 0.6667, 0.1203], ["N", 0.8333, 1.0, 0.1203], ["N", 0.6667, 0.1667, 0.1203], ["N", 0.8333, 0.5, 0.1203], ["N", 0.0, 0.8333, 0.1203], ["N", 1.0, 0.3333, 0.1203], ["Ga", 0.1667, 0.6667, 0.1607], ["Ga", 0.3333, 1.0, 0.1607], ["Ga", 0.1667, 0.1667, 0.1607], ["Ga", 0.3333, 0.5, 0.1607], ["Ga", 0.5, 0.8333, 0.1607], ["Ga", 0.5, 0.3333, 0.1607], ["Ga", 0.6667, 0.6667, 0.1607], ["Ga", 0.8333, 1.0, 0.1607], ["Ga", 0.6667, 0.1667, 0.1607], ["Ga", 0.8333, 0.5, 0.1607], ["Ga", 0.0, 0.8333, 0.1607], ["Ga", 1.0, 0.3333, 0.1607], ["N", 0.0, 0.5, 0.1739], ["N", 0.1667, 0.8333, 0.1739], ["N", 0.0, 0.0, 0.1739], ["N", 0.1667, 0.3333, 0.1739], ["N", 0.3333, 0.6667, 0.1739], ["N", 0.3333, 0.1667, 0.1739], ["N", 0.5, 0.5, 0.1739], ["N", 0.6667, 0.8333, 0.1739], ["N", 0.5, 0.0, 0.1739], ["N", 0.6667, 0.3333, 0.1739], ["N", 0.8333, 0.6667, 0.1739], ["N", 0.8333, 0.1667, 0.1739], ["Ga", 0.0, 0.5, 0.2142], ["Ga", 0.1667, 0.8333, 0.2142], ["Ga", 0.0, 0.0, 0.2142], ["Ga", 0.1667, 0.3333, 0.2142], ["Ga", 0.3333, 0.6667, 0.2142], ["Ga", 0.3333, 0.1667, 0.2142], ["Ga", 0.5, 0.5, 0.2142], ["Ga", 0.6667, 0.8333, 0.2142], ["Ga", 0.5, 0.0, 0.2142], ["Ga", 0.6667, 0.3333, 0.2142], ["Ga", 0.8333, 0.6667, 0.2142], ["Ga", 0.8333, 0.1667, 0.2142], ["N", 0.1667, 0.6667, 0.2274], ["N", 0.3333, 1.0, 0.2274], ["N", 0.1667, 0.1667, 0.2274], ["N", 0.3333, 0.5, 0.2274], ["N", 0.5, 0.8333, 0.2274], ["N", 0.5, 0.3333, 0.2274], ["N", 0.6667, 0.6667, 0.2274], ["N", 0.8333, 1.0, 0.2274], ["N", 0.6667, 0.1667, 0.2274], ["N", 0.8333, 0.5, 0.2274], ["N", 0.0, 0.8333, 0.2274], ["N", 1.0, 0.3333, 0.2274], ["H", 0.3333, 1.0, 0.2485], ["H", 0.1667, 0.1667, 0.2485], ["H", 0.3333, 0.5, 0.2485], ["H", 0.5, 0.8333, 0.2485], ["H", 0.6667, 0.6667, 0.2485], ["H", 0.6667, 0.1667, 0.2485], ["H", 0.8333, 0.5, 0.2485], ["H", 0.0, 0.8333, 0.2485], ["H", 1.0, 0.3333, 0.2485], ["O", 0.0108, 0.9991, 0.6161], ["Ti", 0.6627, 0.0929, 0.7779], ["O", 0.9904, 0.0244, 0.8126], ["Sr", 0.0339, 0.0705, 0.761], ["O", 0.7969, 0.4371, 0.899], ["O", 0.7097, 0.0701, 0.8117], ["Ti", 0.0533, 0.1538, 0.6904], ["Sr", 0.229, 0.8894, 0.8751], ["O", 0.8932, 0.0646, 0.6633], ["Sr", 0.1774, 0.6503, 0.8261], ["Ti", 0.4786, 0.9958, 0.6877], ["O", 0.8457, 0.6981, 0.964], ["Sr", 0.6364, 0.5312, 0.9341], ["Sr", 0.9649, 0.4352, 0.7332], ["O", 0.3016, 0.678, 0.9622], ["O", 0.2409, 0.24, 0.7163], ["O", 0.3513, 0.7642, 0.859], ["Sr", 0.7548, 0.8632, 0.8076], ["Ti", 0.5712, 0.2219, 0.8232], ["Ti", 0.7262, 0.7926, 0.8891], ["O", 0.3578, 0.47, 0.6646], ["O", 0.555, 0.7573, 0.8994], ["O", 0.4136, 0.4418, 0.7633], ["Sr", 0.9468, 0.3292, 0.8042], ["O", 0.2489, 0.1271, 0.7885], ["Sr", 0.3144, 0.5672, 0.8859], ["O", 0.0167, 0.7368, 0.9157], ["O", 0.973, 0.5198, 0.6845], ["O", 0.4647, 0.2971, 0.6631], ["Ti", 0.982, 0.8312, 0.9447], ["O", 0.84, 0.5728, 0.7438], ["Ti", 0.1623, 0.0007, 0.6438], ["O", 0.2062, 0.3194, 0.9621], ["Sr", 0.306, 0.9563, 0.7672], ["O", 0.2128, 0.1172, 0.8504], ["O", 0.3319, 0.0152, 0.6566], ["O", 0.4981, 0.496, 0.6168], ["O", 0.7994, 0.6515, 0.614], ["O", 0.1729, 0.8685, 0.8154], ["O", 0.9646, 0.0181, 0.7139], ["O", 0.1979, 0.3398, 0.6168], ["O", 0.8353, 0.1409, 0.6148], ["O", 0.1474, 0.3954, 0.8386], ["O", 0.0162, 0.541, 0.9619], ["Ti", 0.2452, 0.2308, 0.9349], ["Ti", 0.9701, 0.5764, 0.8954], ["Sr", 0.7715, 0.5491, 0.8424], ["O", 0.5213, 0.3567, 0.828], ["Ti", 0.3748, 0.035, 0.9344], ["O", 0.8573, 0.8705, 0.9196], ["Ti", 0.6502, 0.9049, 0.7371], ["O", 0.5137, 0.1244, 0.9101], ["Sr", 0.5259, 0.8397, 0.9426], ["O", 0.5245, 0.3522, 0.7176], ["O", 0.7697, 0.8918, 0.8573], ["O", 0.7844, 0.0613, 0.9064], ["O", 0.0691, 0.1797, 0.9141], ["O", 0.6685, 0.7567, 0.7316], ["O", 0.5263, 0.1495, 0.7866], ["O", 0.4854, 0.0088, 0.6158], ["Sr", 0.4402, 0.2537, 0.88], ["Ti", 0.8558, 0.0046, 0.6299], ["O", 0.0114, 0.639, 0.8607], ["O", 0.2496, 0.0725, 0.9132], ["Ti", 0.9411, 0.6754, 0.7733], ["O", 0.1905, 0.1678, 0.6618], ["O", 0.0079, 0.9988, 0.9611], ["O", 0.8056, 0.663, 0.7971], ["O", 0.3355, 0.1602, 0.9604], ["Sr", 0.7385, 0.2498, 0.9329], ["O", 0.6065, 0.9705, 0.7051], ["Ti", 0.9053, 0.0636, 0.9313], ["O", 0.315, 0.852, 0.9216], ["Ti", 0.6575, 0.6519, 0.6318], ["O", 0.0302, 0.2989, 0.6951], ["O", 0.2907, 0.5373, 0.7216], ["O", 0.5643, 0.6685, 0.971], ["Ti", 0.3419, 0.8587, 0.6335], ["O", 0.5986, 0.1436, 0.6661], ["O", 0.9841, 0.4821, 0.6195], ["Sr", 0.8612, 0.2943, 0.6563], ["O", 0.8367, 0.1268, 0.9606], ["O", 0.6897, 0.8304, 0.6178], ["O", 0.6444, 0.3059, 0.6171], ["O", 0.1198, 0.564, 0.9101], ["O", 0.0456, 0.8797, 0.6666], ["Ti", 0.1615, 0.6799, 0.9428], ["O", 0.4998, 0.0258, 0.9622], ["Sr", 0.5792, 0.9641, 0.8679], ["Ti", 0.3279, 0.3439, 0.64], ["O", 0.4818, 0.0995, 0.85], ["O", 0.756, 0.3357, 0.8275], ["O", 0.666, 0.3735, 0.9616], ["O", 0.3912, 0.0606, 0.7121], ["O", 0.7855, 0.0144, 0.7612], ["Sr", 0.2035, 0.554, 0.6766], ["O", 0.331, 0.71, 0.6163], ["O", 0.1441, 0.8349, 0.9626], ["O", 0.6954, 0.6219, 0.8833], ["O", 0.1164, 0.3289, 0.7654], ["O", 0.3791, 0.374, 0.915], ["Sr", 0.0116, 0.1451, 0.8633], ["O", 0.3757, 0.8197, 0.6693], ["O", 0.7053, 0.6585, 0.6661], ["O", 0.7814, 0.2633, 0.7638], ["O", 0.1723, 0.8476, 0.6181], ["O", 0.5199, 0.915, 0.7602], ["O", 0.0284, 0.5766, 0.7828], ["Sr", 0.8987, 0.7743, 0.7117], ["Ti", 0.1542, 0.0215, 0.818], ["Sr", 0.3076, 0.3522, 0.8101], ["O", 0.0461, 0.8457, 0.7556], ["Sr", 0.5216, 0.5663, 0.7032], ["O", 0.3398, 0.1757, 0.6165], ["Ti", 0.3885, 0.2213, 0.6998], ["Sr", 0.9538, 0.6426, 0.6473], ["Ti", 0.5009, 0.1876, 0.6388], ["Ti", 0.2639, 0.3923, 0.7424], ["Sr", 0.6198, 0.3999, 0.7655]]}, "definitions": "The barrier for holes is the channel's valence edge less the insulator's, and that for electrons is the insulator's conduction edge less the channel's. By our own rule, the glass's valence edge passes over one filled level for every 20 anions, which in oxides usually puts it 0.2 to 0.7 eV under the highest, and with nitrogen can put it further. Its conduction edge passes over up to as many empty levels that are spread over fewer than ten atoms.", "run_times": ["r²SCAN and HSE06 on the channel's crystal (4 atoms): 11 s on 16 vCPUs (Intel Xeon).", "melt, quench and vibrations of the glass with PET-MAD, 6 runs (105 atoms): 3,037 to 3,179 s each on 4 vCPUs (AMD EPYC).", "r²SCAN relaxation of the glass in the DFT code, 6 runs (105 atoms): 158 to 1,038 s each on 16 vCPUs (AMD EPYC, Intel Xeon).", "levels of the glass in the DFT code, once with HSE06 and twice with dielectric-dependent PBE0, 6 runs (105 atoms): 430 to 1,844 s each on 16 vCPUs (AMD EPYC, Intel Xeon).", "melt and quench of the insulator on the channel with PET-MAD, 10 runs (287 atoms): 1,172 to 1,411 s each on 16 vCPUs (AMD EPYC).", "r²SCAN relaxation of the stack in the DFT code, 10 runs (377 atoms): 558 to 1,565 s each on 16 vCPUs (Intel Xeon)."]}